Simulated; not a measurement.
{"material": "amorphous SiO₂/largely crystalline HfO₂ with an oxide layer of 75% Ti and 25% Ho", "family": "dipole layers between amorphous silica and largely crystalline hafnia", "design": {"dopant": "Ho", "codopant": "Ti", "share": 75}, "added_cations_1e14_per_cm2": {"Ho": 1.81, "Ti": 5.44}, "method": "Learned potentials made this structure. NEP89 quenched the two films, and PET-MAD relaxed them, and then, with every mass set to 25 u, melted the middle of the stack at 5000 K, held it at 3200 K for 4.5 ps, cooled it to 1400 K in 9 ps and then to 100 K, and relaxed it. r²SCAN in our DFT code at 500 eV (PAW, Γ point, dipole correction) then relaxed it for up to 12 steps, towards 0.12 eV/Å. Atoms tagged 0 stayed where the potentials put them, and those tagged 2 moved as one body. The undoped stacks' and crystalline oxides' values were calculated beforehand in our DFT code, with the same PAW files. A threshold shift is the vacuum step of a blank, which is the same stack with a layer of HfO₂, less this stack's. The learned potential is poor for open 4f shells, so it melted Y in place of Ho, and only the DFT relaxation tells the two apart. There Ho is trivalent, with its 4f electrons held in the core, so their levels are left out of the gap.", "check_against_measurements": "This method missed its check: for six elements, differences between mean shifts were 0.32 V off, where 0.25 was allowed and predicting no change gives 0.44. That supports a large change's direction, and not its size. The other quantities are unchecked. No measured shift was compared for Ho. Measured with Ti alone, in other stacks: about +0.25 V for 1 nm of its oxide (Maeng et al., Applied Physics Letters 96, 082905, 2010).", "limits": "There is no silicon channel, gate metal or fixed charge, and the layer was put at the interface by hand. The potentials have no explicit long-range electrostatics. PET-MAD's energies favour large dipoles more than r²SCAN's do, so it probably exaggerates differences between layers. The slab's free faces can set its gap. The melt's height is fixed by an assumed volume for each oxide, which the added thickness mostly repeats.", "note": "This is one small glass. Its step scatters from glass to glass by 0.6 to 1.2 V, depending on the layer, so only the mean of many is a prediction. A state's shares are as our DFT code divides it among the atoms, and another division would give other shares.", "caution": "Some of these results are doubtful; see the notes after them.", "zero_of_the_shifts": "The blank only adds HfO₂ to HfO₂, which should shift nothing, yet its vacuum step lies 0.26 ± 0.05 V from that of the stack with no layer, for an unknown cause. So the zero of these shifts is unsure by about that much, and those from the blank were mostly more negative than the measured ones. This layer's mean shift is negative from the blank and positive from the stack with no layer, so the calculation doesn't show which way it moves a threshold.", "threshold_shift_of_all_cells_V": {"mean": -0.212, "standard_error": 0.063, "cells": 127, "mean_from_the_stack_with_no_layer": 0.057}, "r2SCAN": {"vacuum_step_hafnia_less_silica_eV": -1.752, "slab_gap_eV": 2.9, "highest_filled_state_shares": {"O": 0.94, "Si": 0.04, "Hf": 0.0, "Ho": 0.01, "Ti": 0.01}, "lowest_empty_state_shares": {"O": 0.19, "Si": 0.0, "Hf": 0.02, "Ho": 0.0, "Ti": 0.78}, "threshold_shift_V": 0.984, "largest_force_left_eV_per_angstrom": 0.085, "dopants": {"Ho": {"effective_coordination_number": 4.67, "oxygen_bond_angstrom": 2.204, "share_of_its_oxygens_on_Si": 0.56, "share_of_its_oxygens_on_Hf": 0.44}, "Ti": {"effective_coordination_number": 4.57, "oxygen_bond_angstrom": 1.892, "share_of_its_oxygens_on_Si": 0.42, "share_of_its_oxygens_on_Hf": 0.62}}, "Si_O_Si_bridges": 40, "oxygens_on_one_Si": 17, "O_O_bonds": 0}, "structure_from_the_learned_potentials": {"cell_angstrom": [10.5, 10.5, 29.0], "elements": "O Si Si O O Si Si O O Si O O O O O O Si Si O O O O O Si O O O O O Si O O Si Si Si O O O O O Si O Si O O Si O Si O O O O O O Si Si Si O Si O Si O O O O O Si Si Si O O O O O Hf O O O O O Hf O Hf O Hf O O O O Hf O O O O O Hf O Hf Hf O Hf O O Hf Hf O O O O Hf O O Hf O O Hf Hf O Hf Hf O Hf Hf O O O Hf O O O O Hf O Hf O O Hf Hf O O O O O O Ho O O O Ti Ti O Ti Ho O O O O Ti O Ti O Ti O O O O O", "tags": "10001001011011011111001100001111101001110010110010011001110010110010011122221221212122121122222112222121121211221221121211111121211221122211111111111111111111111111111", "positions_angstrom": [[1.71, 5.152, 9.913], [0.858, 0.258, 6.557], [0.683, 7.931, 6.209], [0.767, 7.976, 7.839], [7.963, 2.112, 12.67], [5.648, 7.048, 6.464], [1.409, 3.101, 6.622], [4.983, 5.337, 12.471], [6.904, 7.275, 5.411], [3.553, 2.184, 13.777], [0.126, 8.995, 15.194], [8.52, 2.298, 8.084], [2.033, 2.819, 13.642], [4.176, 2.295, 12.278], [2.857, 6.079, 7.929], [2.968, 8.372, 16.005], [3.662, 2.172, 10.752], [8.545, 0.733, 13.36], [8.881, 7.612, 11.188], [1.989, 8.098, 9.753], [10.346, 3.455, 6.364], [1.143, 9.414, 5.675], [3.539, 0.628, 14.296], [9.757, 8.937, 11.517], [4.306, 6.373, 5.808], [8.108, 4.556, 6.863], [7.948, 8.412, 7.496], [8.141, 2.042, 5.611], [8.901, 10.127, 12.219], [7.778, 2.676, 9.465], [8.033, 5.098, 11.935], [4.374, 0.835, 10.165], [4.898, 6.736, 11.579], [8.178, 8.204, 5.875], [5.899, 0.287, 10.492], [1.36, 10.481, 8.08], [1.685, 6.778, 5.681], [8.93, 3.132, 10.55], [6.274, 9.548, 9.472], [1.232, 6.735, 14.491], [8.206, 0.493, 6.165], [6.148, 6.028, 7.612], [8.643, 3.494, 12.1], [6.993, 0.261, 7.26], [2.002, 2.381, 10.698], [0.13, 7.861, 14.059], [1.627, 2.932, 8.209], [8.802, 3.104, 6.688], [10.313, 9.511, 10.076], [5.395, 8.51, 7.193], [6.852, 3.969, 9.114], [9.946, 1.253, 14.071], [3.913, 6.511, 10.329], [9.749, 0.4, 6.679], [2.838, 5.842, 6.335], [2.197, 3.614, 9.585], [7.908, 6.39, 10.81], [6.396, 6.881, 10.946], [6.639, 9.308, 7.928], [1.596, 1.596, 5.989], [1.559, 3.291, 16.771], [2.412, 4.269, 6.049], [6.027, 10.384, 12.019], [6.912, 1.492, 10.069], [9.667, 7.594, 5.686], [8.064, 9.692, 5.17], [2.552, 6.556, 9.476], [0.899, 9.18, 8.93], [7.376, 5.182, 8.18], [8.283, 6.001, 9.271], [9.708, 3.917, 13.273], [3.85, 3.458, 9.725], [4.587, 6.583, 22.019], [4.257, 8.333, 23.83], [3.109, 10.083, 23.404], [7.066, 4.833, 23.783], [8.397, 8.198, 19.683], [9.51, 8.336, 23.827], [7.109, 10.087, 21.824], [8.547, 5.488, 15.907], [0.445, 1.333, 22.297], [8.425, 3.437, 19.241], [5.702, 4.832, 22.305], [5.712, 8.726, 15.93], [3.112, 3.083, 23.401], [1.814, 4.839, 23.78], [2.511, 4.607, 16.408], [7.115, 6.577, 21.822], [2.997, 2.784, 17.82], [7.136, 9.888, 19.725], [4.585, 3.083, 22.011], [4.583, 10.086, 22.019], [9.836, 6.587, 22.014], [1.812, 1.333, 23.77], [9.509, 4.839, 23.83], [1.908, 10.13, 19.594], [3.228, 10.375, 17.708], [8.365, 6.584, 23.407], [5.7, 1.336, 22.308], [9.507, 1.329, 23.825], [8.363, 3.084, 23.412], [5.813, 7.03, 18.004], [1.859, 3.087, 21.817], [9.278, 4.296, 17.492], [4.069, 4.643, 17.795], [7.115, 3.084, 21.825], [3.284, 1.297, 19.9], [9.835, 3.087, 22.022], [0.743, 1.338, 20.17], [6.4, 3.031, 16.006], [9.829, 10.084, 22.009], [7.068, 8.333, 23.776], [7.111, 10.044, 16.469], [1.859, 10.08, 21.816], [1.864, 6.583, 21.817], [1.846, 3.053, 19.763], [6.977, 6.676, 19.698], [4.254, 1.338, 23.829], [4.201, 8.435, 17.66], [3.111, 6.582, 23.405], [0.747, 4.857, 20.239], [4.602, 1.241, 18.397], [1.816, 6.564, 19.551], [8.212, 8.138, 16.744], [8.042, 5.863, 18.183], [0.679, 9.84, 17.953], [0.45, 4.838, 22.302], [5.792, 1.161, 16.459], [1.816, 8.335, 23.774], [8.211, 2.885, 16.668], [0.615, 8.361, 20.116], [8.363, 10.083, 23.406], [7.066, 1.338, 23.784], [9.827, 8.398, 18.228], [5.914, 8.33, 20.258], [4.256, 4.829, 23.824], [0.449, 8.337, 22.299], [5.698, 8.335, 22.305], [5.587, 3.11, 18.232], [6.164, 1.322, 20.042], [6.082, 4.858, 20.17], [8.297, 10.298, 18.135], [6.95, 3.998, 14.269], [9.247, 7.024, 13.844], [5.128, 9.544, 13.731], [3.937, 6.134, 14.829], [0.422, 8.512, 12.571], [6.68, 6.49, 14.555], [6.845, 3.179, 19.815], [0.381, 2.799, 14.354], [4.521, 7.943, 12.544], [7.067, 6.703, 16.546], [1.736, 10.238, 15.924], [0.417, 6.717, 18.053], [0.605, 3.403, 18.127], [3.081, 8.379, 19.412], [7.552, 0.099, 14.522], [5.267, 5.037, 14.193], [0.199, 3.954, 15.842], [8.238, 5.561, 14.126], [5.687, 4.908, 16.436], [2.512, 6.547, 15.741], [4.514, 3.186, 14.692], [3.168, 4.793, 19.572], [5.689, 9.912, 18.291], [1.423, 1.9, 15.94], [3.224, 6.545, 17.7]]}, "structure_after_r2SCAN": {"cell_angstrom": [10.5, 10.5, 29.0], "elements": "O Si Si O O Si Si O O Si O O O O O O Si Si O O O O O Si O O O O O Si O O Si Si Si O O O O O Si O Si O O Si O Si O O O O O O Si Si Si O Si O Si O O O O O Si Si Si O O O O O Hf O O O O O Hf O Hf O Hf O O O O Hf O O O O O Hf O Hf Hf O Hf O O Hf Hf O O O O Hf O O Hf O O Hf Hf O Hf Hf O Hf Hf O O O Hf O O O O Hf O Hf O O Hf Hf O O O O O O Ho O O O Ti Ti O Ti Ho O O O O Ti O Ti O Ti O O O O O", "tags": "10001001011011011111001100001111101001110010110010011001110010110010011122221221212122121122222112222121121211221221121211111121211221122211111111111111111111111111111", "positions_angstrom": [[1.726, 5.161, 9.922], [0.858, 0.258, 6.557], [0.683, 7.931, 6.209], [0.767, 7.976, 7.839], [8.114, 2.324, 12.615], [5.648, 7.048, 6.464], [1.409, 3.101, 6.622], [5.107, 5.461, 12.328], [6.904, 7.275, 5.411], [3.749, 2.436, 13.61], [0.33, 9.183, 15.126], [8.52, 2.298, 8.084], [2.287, 3.182, 13.449], [4.397, 2.485, 12.123], [2.857, 6.079, 7.929], [3.208, 8.709, 15.699], [3.786, 2.26, 10.644], [8.808, 0.98, 13.241], [8.914, 7.766, 11.124], [1.951, 8.097, 9.775], [10.346, 3.455, 6.364], [1.143, 9.414, 5.675], [3.618, 0.886, 14.133], [9.783, 9.1, 11.448], [4.306, 6.373, 5.808], [8.108, 4.556, 6.863], [7.948, 8.412, 7.496], [8.141, 2.042, 5.611], [8.949, 10.311, 12.124], [7.816, 2.703, 9.467], [8.131, 5.281, 11.821], [4.462, 0.896, 10.095], [4.941, 6.841, 11.426], [8.178, 8.204, 5.875], [5.959, 0.32, 10.499], [1.36, 10.481, 8.08], [1.685, 6.778, 5.681], [9.008, 3.262, 10.457], [6.32, 9.576, 9.481], [1.46, 6.989, 14.256], [8.206, 0.493, 6.165], [6.148, 6.028, 7.612], [8.76, 3.692, 11.992], [6.993, 0.261, 7.26], [2.126, 2.428, 10.682], [0.317, 8.101, 13.938], [1.627, 2.932, 8.209], [8.802, 3.104, 6.688], [10.297, 9.624, 9.995], [5.395, 8.51, 7.193], [6.852, 3.969, 9.114], [10.286, 1.48, 13.778], [3.951, 6.544, 10.212], [9.749, 0.4, 6.679], [2.838, 5.842, 6.335], [2.236, 3.642, 9.544], [7.956, 6.549, 10.698], [6.438, 7.018, 10.802], [6.639, 9.308, 7.928], [1.596, 1.596, 5.989], [1.788, 3.603, 16.531], [2.412, 4.269, 6.049], [6.014, 10.429, 12.04], [7.011, 1.51, 10.129], [9.667, 7.594, 5.686], [8.064, 9.692, 5.17], [2.537, 6.569, 9.458], [0.899, 9.18, 8.93], [7.376, 5.182, 8.18], [8.321, 6.048, 9.199], [9.885, 4.154, 13.082], [3.896, 3.517, 9.578], [4.815, 6.898, 21.764], [4.485, 8.647, 23.575], [3.336, 10.398, 23.149], [7.293, 5.148, 23.529], [8.626, 8.488, 19.405], [9.738, 8.651, 23.572], [7.336, 10.401, 21.57], [8.743, 5.713, 15.703], [0.672, 1.648, 22.043], [8.647, 3.674, 19.008], [5.929, 5.147, 22.051], [5.87, 9.02, 15.693], [3.339, 3.398, 23.147], [2.041, 5.153, 23.525], [2.726, 4.929, 16.191], [7.342, 6.892, 21.568], [3.229, 3.097, 17.575], [7.379, 10.182, 19.485], [4.812, 3.398, 21.756], [4.811, 10.401, 21.765], [10.063, 6.902, 21.759], [2.04, 1.648, 23.515], [9.737, 5.153, 23.576], [2.14, 10.438, 19.346], [3.452, 10.666, 17.459], [8.592, 6.898, 23.152], [5.927, 1.65, 22.054], [9.735, 1.644, 23.571], [8.59, 3.399, 23.157], [6.033, 7.299, 17.772], [2.087, 3.402, 21.563], [9.498, 4.546, 17.266], [4.299, 4.955, 17.564], [7.342, 3.399, 21.571], [3.51, 1.603, 19.655], [10.063, 3.402, 21.767], [0.965, 1.653, 19.919], [6.629, 3.266, 15.817], [10.056, 10.398, 21.754], [7.296, 8.648, 23.521], [7.315, 10.301, 16.262], [2.087, 10.395, 21.562], [2.091, 6.898, 21.563], [2.071, 3.358, 19.51], [7.21, 6.977, 19.454], [4.481, 1.653, 23.575], [4.432, 8.738, 17.398], [3.339, 6.897, 23.15], [0.96, 5.18, 19.975], [4.832, 1.527, 18.155], [2.04, 6.881, 19.287], [8.38, 8.394, 16.521], [8.273, 6.112, 17.972], [0.908, 10.182, 17.718], [0.678, 5.152, 22.048], [5.984, 1.426, 16.254], [2.043, 8.65, 23.519], [8.451, 3.132, 16.437], [0.826, 8.678, 19.849], [8.59, 10.397, 23.151], [7.293, 1.652, 23.53], [10.062, 8.724, 17.95], [6.154, 8.633, 20.012], [4.483, 5.144, 23.57], [0.676, 8.652, 22.044], [5.925, 8.649, 22.051], [5.811, 3.398, 17.99], [6.384, 1.62, 19.798], [6.299, 5.161, 19.919], [8.538, 10.59, 17.891], [7.146, 4.246, 14.079], [9.442, 7.265, 13.736], [4.966, 9.582, 13.651], [4.188, 6.451, 14.657], [0.518, 8.774, 12.455], [6.872, 6.742, 14.345], [7.055, 3.473, 19.572], [0.628, 3.08, 14.123], [4.491, 8.037, 12.362], [7.299, 6.923, 16.339], [1.916, 10.548, 15.733], [0.679, 7.063, 17.764], [0.835, 3.695, 17.884], [3.304, 8.691, 19.171], [7.938, 0.444, 14.5], [5.456, 5.249, 14.042], [0.425, 4.245, 15.598], [8.414, 5.81, 13.917], [5.915, 5.168, 16.211], [2.737, 6.853, 15.515], [4.718, 3.416, 14.538], [3.39, 5.11, 19.324], [5.918, 10.19, 18.068], [1.654, 2.203, 15.717], [3.454, 6.874, 17.448]]}, "notes_on_the_results": {"known_limit": "Where our DFT code holds a lanthanide's 4f shell in the core, it uses pslibrary's PAW files with an added f projector. That projector was set by agreement with VASP, so a repeat in VASP isn't wholly independent. "}, "run_times": ["melt and quench of 2 cells with the learned potential PET-MAD, 64 runs (167 atoms): 1,998 to 6,622 s each on 4 vCPUs (AMD EPYC, Intel Xeon).", "r²SCAN relaxation in our DFT code, 128 runs (167 atoms): 124 to 1,223 s each on 16 vCPUs (AMD EPYC, Intel Xeon).", "HSE06 single point in our DFT code, 4 runs (167 atoms): 518 to 1,206 s each on 16 vCPUs (AMD EPYC, Intel Xeon)."]}